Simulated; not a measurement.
{"formula": "GdYO2Te", "space_group": "I4mm", "property": "effective masses", "method": {"name": "r²SCAN without spin–orbit coupling or phonons, as the bare bands' conductivity masses, averaged over each edge's carriers at 300 K", "program": "The DFT code and BoltzTraP2 26.3.1", "known_error": "We have no test on magnets, whose masses depend strongly on the functional."}, "notes": ["A carrier's mass is the harmonic mean over directions.", "The distance to the next band is the least at one k-point, among the states within 0.1 eV of the edge.", "The masses are averaged over magnetic domains.", "Spin–orbit coupling on its heavy atoms can change the masses markedly.", "The moments are held in their order, which a real crystal may have lost at 300 K. Another order, even of nearly the same energy, can halve or double a heavy mass.", "Values are capped at 50 mₑ. A heavier mass is only rough, and the interpolation's noise can make it far too light.", "The remaining notes are on the crystal's structure and ground state.", "The gap in r²SCAN is typically 20 to 30% too narrow, by our tests.", "r²SCAN can choose the wrong magnetic order, or give one to a crystal that really has none."], "values": {"electron_mass_mₑ": 1.8, "electron_masses_by_direction_mₑ": {"in the ab plane": 1.2, "along c": "over 50"}, "electron_density_of_states_mass_mₑ": 3.7, "effective_density_of_conduction_states_at_300_K_per_cm3": 1.8e+20, "distance_to_the_next_conduction_band_of_its_spin_eV": 0.62, "hole_mass_mₑ": 0.57, "hole_masses_by_direction_mₑ": {"in the ab plane": 0.39, "along c": 6.1}, "hole_density_of_states_mass_mₑ": 3.2, "effective_density_of_valence_states_at_300_K_per_cm3": 1.4e+20, "distance_to_the_next_valence_band_of_its_spin_eV": 0.04}, "structure": {"cell": {"a": 3.943, "c": 12.542}, "sites": [["Gd", "2a", 0, 0, 0], ["Y", "2a", 0, 0, 0.3245], ["O", "4b", 0, 0.5, 0.4096], ["Te", "2a", 0, 0, 0.6618]], "relaxed_in": "r²SCAN", "starting_structure": "a calculated one from the Open Quantum Materials Database"}, "ground_state": {"method": "r²SCAN", "program": "dft", "energy_above_hull_meV_per_atom": 1, "magnetic_order": "antiferromagnetic"}, "notes_on_the_results": {"notes": ["Electrons: 1.23 mₑ in the ab plane and 100 along c, with a harmonic mean of 1.83. Their density-of-states mass, with all bands and valleys, is 3.67 mₑ. At the edge's own wavevector, the next band of its spin lies 0.62 eV higher. Among the states within 0.1 eV of the edge, that vertical distance is no smaller.", "The magnetic cell is twice as large as the crystal's primitive cell. That folds the bands, so the next band can be the same one, brought from another wavevector."]}, "run_times": {"this_property": ["r²SCAN single point with band energies, 6 runs (10 atoms, 200 k-points, spin-polarised): from 18 s (bands at 58 k-points) to 45 s (bands at 320 k-points) on 16 vCPUs (Intel Xeon), summing to 3.0 min.", "r²SCAN single point with band energies (10 atoms, 200 k-points, bands at 1 k-point, spin-polarised): 59 s on 4 vCPUs (Intel Xeon).", "BoltzTraP2, band interpolation and Boltzmann transport (10 atoms, 6 bands, 817 irreducible k-points): 25 s on 4 vCPUs (Intel Xeon).", "Together these used 54 vCPU-minutes."]}}